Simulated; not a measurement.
{"property": "capture of carriers at a defect's level", "host": "α-quartz SiO₂", "formula": "SiO2", "space_group": "P3_221", "defect": "Hf on a site of Si next to an interstitial Cu", "symbol": "Hf_Si–Cu_i", "level": "(0/-1)", "method": "Every value is calculated by DFT, and not measured, in our plane-wave PAW DFT code. Each is under its method's name: the screened hybrid HSE06; DD-r²SCAN, which is r²SCAN with a share of 1/ε∞ = 0.417 of unscreened exact exchange; the middle-range hybrid HISS; or plain r²SCAN, whose gap is too narrow. The cell has 144 sites, on r²SCAN's lattice, with one mean-value k-point and smooth cutoffs centred on 510 eV (HSE06 and HISS) and 540 eV (DD-r²SCAN and r²SCAN). Each charge's start came from a search of many sites, shapes and spins in r²SCAN and HSE06, on an earlier build. HSE06 relaxed those starts. To find two states that a downhill path joins, one charge's structure is then given the other charge and relaxed. Each method relaxed both states at those spins, and followed each along the line through the minima, with closed shells kept unpolarised. Lower electronic states were searched for at both minima's structures, and not at the other points. The points take a looser SCF tolerance than the default, which moved a test's energy by under 0.2 meV. Where the carrier leaves its orbital on the defect, the difference of the two curves is extended as a straight line. Levels have Kumagai and Oba's correction (Phys. Rev. B 89, 195205), and count from that method's own band edges. The ions beyond the cell are added, as a second vibration that a point charge displaces, to the relaxation energies, Huang–Rhys factors, light, barriers and cross-sections. Cross-sections follow Alkauskas, Yan and Van de Walle (Phys. Rev. B 90, 075202), on each method's anharmonic curves. All take HSE06's electron–phonon coupling with the bands within 26 meV of the edge, uncorrected for the cell's charge, and a point charge's Sommerfeld factor at HSE06's harmonic mean mass. That analysis is by our own code. There is no spin–orbit coupling, dispersion term, vibrational entropy or narrowing of the gap by vibrations.", "lab_check": {"result": "This kind missed most of the marks that were set before it was compared with measurements. Only its levels passed. The figures are HSE06's, mostly for Si, Ge and GaN, and no gate oxide or silicon nitride was checked.", "levels": "Passed in HSE06 and DD-r²SCAN, and missed in the other two. 55 of 57 were found, and missed by 0.13 eV on average (10% of the gap), and by up to 0.67. DD-r²SCAN's missed by 0.13, HISS's by 0.18 and r²SCAN's by 0.28. Differences within a host missed by 0.14 eV, which is 90% of their mean size, though those over 0.2 eV had the right sign in 93% of pairs. The only three in oxides (Ga₂O₃ and ZnO) were all about 0.4 eV too shallow (34 to 71% of their depth). HSE06's gaps of GaN and AlN are 8% too narrow, and the other hybrids' 5 to 16% too wide. Oxides' gaps may be further off.", "relaxation_energies": "Missed. 20 were too large by 0.17 eV on average (53% of the measured mean), as an offset and not a factor, and the other hybrids' were larger still. In GaN about 0.07 eV of that comes from how the measured ones are defined. Changes within a host were good to 28%, and those over 0.1 eV had the right sign in 96% of pairs. Ten phonon energies were 37% too low, largely as they leave out the ions beyond the cell.", "light": "Missed. All 16 energies were too low, by 0.45 eV on average (17%; DD-r²SCAN's missed by 12% and HISS's by 11%) and by up to 1.3 in ZnO, though changes over 0.2 eV within a host all had the right sign. Ten widths in GaN were within 11% on average, but their order was unreliable.", "cross_sections": "Missed badly. 30 of 44 got a value. The 16 that release under three times their relaxation energy were off by a median factor of 10, and by up to 10⁵. The other 14 were off by a median factor of about 6,000, and by up to 10¹⁰ or more, nearly all too low, as were all 7 at attractive centres.", "barriers": "Missed. The cross-sections' own had a value for only 11, which missed by 0.02 eV on average, or as much as their size. Of the 16 classical barriers on the curves, 8 were under 0.1 eV, and the rest were 0.12 to 2.3 eV. So a high barrier or a small cross-section here doesn't show that the real capture is slow."}, "known_error": "A random sample, of 69 levels of 25 defects, was repeated in HSE06 in a cell about twice as large, at one k-point. In gaps over 2 eV the levels moved by 0.3% of the gap on average, the relaxation energies by 1.5% of their mean and the barriers by 5% of theirs. In narrower gaps those were 1.3%, 7% and 27%, the last mostly in a few cases. Cross-sections typically moved under twofold, but at worst by over 10⁵ (in Ge). By the later, fuller set of those repeats, about one in nine distances between the minima, and one in seven Huang–Rhys factors, moved by 10% or more. Searching 26 crossings in all coordinates changed their barriers by about 20% of their mean, and lowered 5 by over 0.1 eV. In a small cell, VASP's HSE06 repeated 172 sums of the two relaxation energies to 0.3% of their mean in the wider gaps, and to 0.5% in the narrower. In one more it ended in another electronic state, and was 55% higher. A barrier that rests on an extended curve is rough. Searching 61 defects again, with three times the random moves, found a lower state at 7 of their 183 stable charges (4%).", "definitions": "Q is the mass-weighted distance along the straight line from the higher charge's minimum (x = 0) to the lower's (x = 1). A charge's relaxation energy is its energy at the other's structure above its own minimum. Its phonon energy is from the cell's curvature along Q about that minimum, and its Huang–Rhys factor counts the phonons in its relaxation. A barrier on the curves is the least classical energy at which the two states meet, with the carrier at its band's edge. Tunnelling or a crossing off the line can make a real activation energy far lower, and a repulsive centre's field adds to it. Marcus's is (released − λ)²/4λ, for the mean relaxation energy λ, where the two are within twofold. A capture is inverted if it releases more than the final charge's relaxation energy. Light's energies are vertical ones, between the level and that band's edge. They're given where they lie in the gap and both charges keep the carrier on the defect, and don't show that it glows. A width is at half height, for a Gaussian. It takes one vibration along the line for all those in the cell, and so is narrower than they would give wherever soft and stiff ones both take part. A cross-section is for direct capture by many phonons alone, into one final structure, and is the coefficient over √(3kT/m), with the density-of-states mass. It leaves out capture through excited or hydrogen-like states, other vibrations, Auger capture and light, so a real one can be far larger. The carrier is taken to be in its band, though many oxides trap holes by themselves. A host's atom between the sites, with an empty site beside it, has sometimes just swung aside by about 1 Å, with its bonds whole. A small v is a vacancy.", "notes_with_values_in_HSE06_unless_they_name_another_method": ["Some of these results are doubtful; see the notes after them."], "band_gap_eV": {"HSE06": 7.82, "DD-r²SCAN": 10.58, "HISS": 8.97, "r²SCAN": 6.61}, "level_above_valence_band_eV": {"HSE06": 6.05, "DD-r²SCAN": 7.97, "HISS": 6.88, "r²SCAN": 5.05}, "distance_between_the_minima_u½Å": {"HSE06": 3.66, "DD-r²SCAN": 3.89, "HISS": 3.8, "r²SCAN": 3.65}, "longest_move_of_an_atom_Å": {"HSE06": 0.36, "DD-r²SCAN": 0.35, "HISS": 0.36, "r²SCAN": 0.37}, "part_of_each_relaxation_energy_from_ions_beyond_the_cell_eV": 0.33, "states": [{"charge": 0, "net_spin_μB": 1, "structure_in_HSE06": "One Hf lies on a 4-fold site of Si, with 4 O at 1.93 to 1.98 Å and 1 Cu at 2.61 Å. One Cu lies between the sites, with 4 O at 2.14 to 2.65 Å, 1 Hf at 2.61 Å and 1 Si at 2.74 Å. Those two atoms are 2.61 Å apart.", "relaxation_energy_eV": {"HSE06": 1.23, "DD-r²SCAN": 1.25, "HISS": 1.25, "r²SCAN": 1.21}, "phonon_energy_meV": {"HSE06": 24, "DD-r²SCAN": 23, "HISS": 24, "r²SCAN": 24}, "Huang_Rhys_factor": {"HSE06": 39.0, "DD-r²SCAN": 42.0, "HISS": 41.0, "r²SCAN": 39.0}}, {"charge": -1, "net_spin_μB": 0, "structure_in_HSE06": "One Hf lies on a 4-fold site of Si, with 4 O at 1.96 to 2.02 Å and 1 Cu at 2.51 Å. One Cu lies between the sites, with 4 O at 2.26 to 2.89 Å, 1 Hf at 2.51 Å and 1 Si at 2.80 Å. Those two atoms are 2.51 Å apart.", "relaxation_energy_eV": {"HSE06": 1.28, "DD-r²SCAN": 1.34, "HISS": 1.34, "r²SCAN": 1.24}, "phonon_energy_meV": {"HSE06": 25, "DD-r²SCAN": 24, "HISS": 25, "r²SCAN": 25}, "Huang_Rhys_factor": {"HSE06": 40.0, "DD-r²SCAN": 45.0, "HISS": 44.0, "r²SCAN": 39.0}}], "electron_capture": {"reaction": "Hf_Si–Cu_i(0) + e⁻ → Hf_Si–Cu_i(-1)", "centre": "neutral", "energy_released_eV": {"HSE06": 1.77, "DD-r²SCAN": 2.61, "HISS": 2.1, "r²SCAN": 1.55}, "barrier_on_the_curves_eV": {"HSE06": 0.05, "r²SCAN": 0.02}, "Marcus's_barrier_eV": {"HSE06": 0.05, "DD-r²SCAN": 0.33, "HISS": 0.12, "r²SCAN": 0.02}, "emitted_light_eV": {"HSE06": 0.5, "DD-r²SCAN": 1.27, "HISS": 0.76, "r²SCAN": 0.31}, "its_width_at_0_K_eV": {"DD-r²SCAN": 0.6, "HISS": 0.6}, "absorbed_light_that_frees_the_carrier_eV": {"HSE06": 3.01, "DD-r²SCAN": 3.87, "HISS": 3.35, "r²SCAN": 2.76}, "direct_multiphonon_cross_section_at_300_K_cm²": {"HSE06": 2.5e-14, "DD-r²SCAN": 1.1e-16, "HISS": 6.9e-15, "r²SCAN": 5e-14}, "its_range_among_the_hybrids_in_decades": 2.4, "in_HSE06": {"coupling_eV_per_u½Å": 0.066, "coupling_taken_at": "Hf_Si–Cu_i(-1)", "Sommerfeld_factor_at_300_K": 1.0, "coefficient_at_300_K_cm³_per_s": 4.2e-07, "cross_section_cm²": {"150 K": 2.7e-14, "450 K": 2.5e-14}, "its_activation_energy_near_300_K_eV": 0.0}}, "hole_capture": {"reaction": "Hf_Si–Cu_i(-1) + h⁺ → Hf_Si–Cu_i(0)", "centre": "attractive", "energy_released_eV": {"HSE06": 6.05, "DD-r²SCAN": 7.97, "HISS": 6.88, "r²SCAN": 5.05}, "barrier_on_the_curves_eV": {"HSE06": "over 2.5", "DD-r²SCAN": "over 2.5", "HISS": "over 2.5", "r²SCAN": "over 2.5"}, "Marcus's_barrier_eV": {"HSE06": "over 2.5", "DD-r²SCAN": "over 2.5", "HISS": "over 2.5", "r²SCAN": "over 2.5"}, "emitted_light_eV": {"HSE06": 4.81, "DD-r²SCAN": 6.71, "HISS": 5.62, "r²SCAN": 3.84}, "its_width_at_0_K_eV": {"HSE06": 0.58, "DD-r²SCAN": 0.58, "HISS": 0.58, "r²SCAN": 0.58}, "absorbed_light_that_frees_the_carrier_eV": {"HSE06": 7.33, "DD-r²SCAN": 9.31, "HISS": 8.22, "r²SCAN": 6.29}, "doubts_on_the_cross_section": "In HSE06 the capture releases over three times its relaxation energy, where one vibration gives far too little, and other routes usually take over. An attractive centre often captures much faster through its hydrogen-like states.", "direct_multiphonon_cross_section_at_300_K_cm²": {"HSE06": "under 1e-24", "DD-r²SCAN": "under 1e-24", "HISS": "under 1e-24", "r²SCAN": "under 1e-24"}, "in_HSE06": {"coupling_eV_per_u½Å": 0.014, "coupling_taken_at": "Hf_Si–Cu_i(0)", "Sommerfeld_factor_at_300_K": 63.0}}, "agreement_between_methods": {"the_level_lies": {"in the gap's upper half": "HSE06, DD-r²SCAN, HISS and r²SCAN"}, "the_lower_barrier_on_the_curves_is": {"the electron's": "HSE06, DD-r²SCAN, HISS and r²SCAN"}, "the_electron's_capture_is": {"inverted": "HSE06, DD-r²SCAN, HISS and r²SCAN"}, "the_hole's_capture_is": {"inverted": "HSE06, DD-r²SCAN, HISS and r²SCAN"}, "range_of_λ_among_the_hybrids_as_percent_of_its_mean": 3}, "atoms_in_HSE06": {"orbital_that_takes_the_carrier": "By Löwdin's projections at x = 0.5 and one k-point, which can make like atoms differ, it has 45% on Cu1 (mostly s) and 30% on Hf1 (mostly d), and 1% on the half of the atoms that is furthest from the defect.", "bonds_and_near_distances_that_change_most_Å_from_0_to_-1": ["O5–Cu1 2.138 → 2.258", "Hf1–Cu1 2.613 → 2.510", "O6–Cu1 2.174 → 2.276", "O3–Hf1 1.979 → 2.016", "O4–Hf1 1.984 → 2.014", "O1–Hf1 1.928 → 1.958"], "columns": "atom | place at x = 0, in Å from the defect's middle | move to x = 1, in Å | moments at x = 0 and 1, in μB | Bader charges likewise", "nearest_atoms": ["Hf1 | -1.31 0.00 -0.03 | 0.09 -0.01 0.02 | 0.26 0.00 | 2.58 2.50", "Cu1 | 1.31 0.00 0.03 | -0.01 -0.05 -0.02 | 0.36 0.00 | 0.25 -0.27", "O1 | -2.35 1.44 0.71 | 0.11 0.08 -0.04 | 0.01 0.00 | -1.51 -1.54", "O2 | -2.40 -1.42 -0.75 | 0.09 -0.05 0.02 | 0.01 0.00 | -1.51 -1.54", "O3 | -0.55 0.77 -1.69 | -0.23 0.05 -0.11 | 0.09 0.00 | -1.54 -1.57", "O4 | -0.53 -0.82 1.60 | -0.31 -0.06 0.16 | 0.09 0.00 | -1.53 -1.57", "O5 | 3.04 1.07 0.67 | 0.09 0.00 0.02 | 0.02 0.00 | -1.66 -1.69", "O6 | 3.04 -1.12 -0.66 | 0.12 -0.04 -0.01 | 0.02 0.00 | -1.67 -1.69", "O7 | -3.08 -1.95 2.44 | -0.07 -0.13 0.09 | 0.00 0.00 | -1.68 -1.68"]}, "curves_in_HSE06": {"columns": "x | Q in u½Å | the cell's energy in eV above its own minimum, of Hf_Si–Cu_i(0) | of Hf_Si–Cu_i(-1). Brackets mark a point that the curve leaves out, as one charge's electrons are changing their state there or before it, and a dash one that wasn't obtained.", "points": ["-1.66 | -6.06 | 2.483 | –", "-1.18 | -4.32 | 1.377 | (3.542)", "-0.78 | -2.85 | 0.604 | (2.631)", "-0.39 | -1.42 | 0.148 | 1.739", "0.00 | 0.00 | 0.000 | 0.946", "0.25 | 0.91 | 0.059 | 0.543", "0.50 | 1.83 | 0.231 | 0.245", "0.75 | 2.74 | 0.512 | 0.062", "1.00 | 3.66 | 0.900 | 0.000", "1.38 | 5.04 | 1.691 | 0.147", "1.76 | 6.42 | 2.755 | 0.613", "2.13 | 7.79 | 4.091 | 1.414", "2.51 | 9.18 | 5.774 | 2.611"]}, "host_crystal": {"primitive_cell_Å": ["4.9192 0.0000 0.0000", "-2.4596 4.2602 0.0000", "0.0000 0.0000 5.4160"], "supercell_matrix": [[-2, 1, 0], [-2, -3, 0], [2, 1, 2]], "nearest_image_Å": 13, "means_over_directions_in_r²SCAN": {"optical_permittivity": 2.4, "static_permittivity": 4.5, "mean_longitudinal_optical_phonon_meV": 124}, "masses_of_one_band_and_valley_in_HSE06": {"electron": {"density_of_states": 0.49, "harmonic_mean": 0.49}, "hole": {"density_of_states": 4.2, "harmonic_mean": 3.0}}}, "notes_on_the_results": {"notes_with_values_in_HSE06_unless_they_name_another_method": ["Hf_Si–Cu_i(0) is never the lowest charge (a negative U), by at least 0.55 eV: +1 and -1 are equal at 5.51 eV from the valence band's edge.", "This Hf_Si–Cu_i(-1) lies 1.09 eV above the lowest that was found at that charge, and so is metastable. The level between the two charges' lowest states is at 4.96 eV from the valence band's edge.", "A level that involves a strongly relaxed state can depend on the cell. "]}, "run_times": ["HSE06 relaxation and search for lower electronic states in our DFT code, 4 runs (145 atoms): 21 to 35 s each on one H100.", "HSE06 in our DFT code: both charges' relaxations, the points of both curves, and the searches for lower electronic states (145 atoms): 182 s on one H100.", "HSE06 relaxation of the perfect supercell, and band edges in the primitive cell, in our DFT code (144 atoms): 15 s on one H200.", "HSE06 electron–phonon couplings with the band edges in our DFT code (145 atoms): 112 s on one H100.", "DD-r²SCAN in our DFT code: both charges' relaxations, the points of both curves, and the searches for lower electronic states (145 atoms): 275 s on one H100.", "DD-r²SCAN relaxation of the perfect supercell, and band edges in the primitive cell, in our DFT code (144 atoms): 14 s on one H200.", "HISS in our DFT code: both charges' relaxations, the points of both curves, and the searches for lower electronic states (145 atoms): 214 s on one H100.", "HISS relaxation of the perfect supercell, and band edges in the primitive cell, in our DFT code (144 atoms): 24 s on one H200.", "r²SCAN in our DFT code: both charges' relaxations, the points of both curves, and the searches for lower electronic states (145 atoms): 589 s on 32 vCPUs (AMD EPYC 9755).", "r²SCAN relaxation of the perfect supercell, and band edges in the primitive cell, in our DFT code (144 atoms): 10 s on 32 vCPUs (AMD EPYC)."]}